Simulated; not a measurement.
{"formula": "MgZn2Se3", "space_group": "Cc", "property": "lattice thermal conductivity", "of": {"temperature_K": 300}, "method": {"name": "the phonons' Boltzmann equation with three-phonon, four-phonon and isotope scattering, and wave-like tunnelling between branches, on forces from r²SCAN", "program": "The DFT code, phono3py 4.13 and FourPhonon 1.3, with our own scripts for the force constants", "known_error": "In our test of r²SCAN near 300 K on 44 crystals that are bonded in three dimensions, it lay typically 13% above single crystals' measured values and 50% above polycrystals', and one in ten was off by a factor of 2."}, "notes": ["Mg and Zn are ordered here on sites with like surroundings, over which a real sample may mix them at random. The conductivity is the ordered model's. Scattering by disorder is left out, so the disordered alloy's may be several times lower, above all where it mixes unlike masses.", "The conductivity is a mean over directions, for the perfect lattice as it is at 0 K, whether or not that survives to this temperature.", "The force constants were fitted to the forces in 142 randomly displaced supercells, with Born charges found by perturbation theory with r²SCAN.", "The strongest bonds set the cubic forces' share, which says little of a loosely held atom.", "The carriers' medians are weighted by the heat that each mode carries, and that of the free path needn't be the product of the other two. These medians follow whichever modes still carry the heat, so more scattering can raise them.", "Branches are counted from the lowest at each wavevector.", "The phonons' mesh has 810 wavevectors, and a listed mode's share of the heat is that of all its equivalent wavevectors together. The modes nearest Γ also stand for the longer waves that the mesh misses, so their shares, and those of the lowest frequencies, depend on the mesh.", "Tunnelling between branches is in the conductivity, and is left out of the shares of the heat and of the medians.", "The grains' walls are taken to scatter every phonon. The values by axis within one grain have the bulk crystal's tunnelling.", "This cell is nearly made up of copies of a smaller one, whose branches it folds together, so tunnelling's share isn't settled. In our test, on structures that a learned potential relaxed and with its forces, practically pure MgO, Si and AlN in cells of 16 to 64 atoms got 11 to 25% less conductivity than in their own cells, and up to 22% of it counted as tunnelling, against under 1%.", "An element's sites are numbered in the order in which the structure lists them.", "Wavevectors q are in the reciprocal axes of the conventional cell.", "The remaining notes are on the crystal's structure and ground state.", "The gap in r²SCAN is typically 20 to 30% too narrow, by our tests."], "values": {"conductivity_W_per_m_K": 11, "conductivity_by_axis_W_per_m_K": {"a": 12, "b": 11, "c": 12}, "principal_conductivities_W_per_m_K": [11, 11, 12], "isotopically_pure_conductivity_W_per_m_K": 12, "conductivity_in_100_nm_grains_W_per_m_K": 5.2, "conductivity_by_axis_within_one_100_nm_grain_W_per_m_K": {"a": 5.3, "b": 4.7, "c": 5.5}, "frequency_below_which_heat_is_carried_in_100_nm_grains_cm-1": {"50%": 55, "90%": 112}, "percent_of_heat_by_the_lowest_three_branches_in_100_nm_grains": 56, "lattice_thermal_diffusivity_mm2_per_s": 7.0, "isochoric_heat_capacity_MJ_per_m3_K": 1.63, "heat_carriers": {"median_free_path_nm": 160, "median_speed_km_per_s": 2.2, "median_lifetime_ps": 60, "percent_of_heat_capacity_that_carries_half_the_heat": 0.98}, "frequency_below_which_heat_is_carried_cm-1": {"50%": 40, "90%": 89}, "percent_of_heat_by_frequency_cm-1": {"0 to 20": 13, "20 to 40": 39, "40 to 60": 26, "60 to 80": 9, "80 to 100": 6, "100 to 120": 3, "over 120": 4}, "percent_of_heat_by_branch": {"1": 30, "2": 24, "3": 23, "4": 3, "5": 2, "6": 2, "7 to 36": 16}, "modes_that_carry_the_most_heat": [{"branch": 3, "at": "q = (1/9, 1/5, 0)", "equivalent_wavevectors": 4, "frequency_cm-1": 34, "speed_km_per_s": 4.4, "lifetime_ps": 140, "percent_of_heat": 2.7}, {"branch": 3, "at": "q = (0, 1/5, 0)", "equivalent_wavevectors": 2, "frequency_cm-1": 25, "speed_km_per_s": 4.5, "lifetime_ps": 210, "percent_of_heat": 2.5}, {"branch": 3, "at": "q = (0, 1/5, 1/9)", "equivalent_wavevectors": 4, "frequency_cm-1": 34, "speed_km_per_s": 4.3, "lifetime_ps": 140, "percent_of_heat": 2.5}, {"branch": 3, "at": "q = (1/9, 0, −1/9)", "equivalent_wavevectors": 2, "frequency_cm-1": 27, "speed_km_per_s": 4.1, "lifetime_ps": 170, "percent_of_heat": 1.7}, {"branch": 3, "at": "q = (1/9, 0, 0)", "equivalent_wavevectors": 2, "frequency_cm-1": 27, "speed_km_per_s": 4.8, "lifetime_ps": 120, "percent_of_heat": 1.6}, {"branch": 1, "at": "q = (1/9, 1/5, 0)", "equivalent_wavevectors": 4, "frequency_cm-1": 16, "speed_km_per_s": 2.5, "lifetime_ps": 210, "percent_of_heat": 1.4}, {"branch": 1, "at": "q = (1/9, 0, −1/9)", "equivalent_wavevectors": 2, "frequency_cm-1": 17, "speed_km_per_s": 2.5, "lifetime_ps": 340, "percent_of_heat": 1.3}, {"branch": 3, "at": "q = (1/9, 1/5, −1/9)", "equivalent_wavevectors": 4, "frequency_cm-1": 40, "speed_km_per_s": 4.7, "lifetime_ps": 60, "percent_of_heat": 1.3}], "heat_capacity_weighted_anharmonic_linewidth_percent_of_frequency": 0.85, "cubic_forces_at_classical_thermal_displacements_percent_of_harmonic": 21, "four_phonon_percent_of_heat_carrying_phonons_scattering": 14, "tunnelling_percent_of_conductivity": null}, "measured": ["Measured on MgZn2Se3 (alloy, P63mc): thermal conductivity 2.287 W/(m K) (295 K, photopyroelectric calorimetry)."], "structure": {"cell": {"a": 7.051, "b": 12.238, "c": 7.042, "beta": 109.34}, "sites": [["Mg", "4a", 0, 0.0856, 0], ["Zn", "4a", 0.0007, 0.2527, 0.5005], ["Zn", "4a", 0.0019, 0.4172, 0.0005], ["Se", "4a", 0.37, 0.411, 0.1162], ["Se", "4a", 0.3714, 0.2432, 0.629], ["Se", "4a", 0.3861, 0.0824, 0.1296]], "relaxed_in": "r²SCAN", "starting_structure": "a calculated one from the Alexandria database"}, "ground_state": {"method": "r²SCAN", "program": "dft", "energy_above_hull_meV_per_atom": 13, "magnetic_order": "none"}, "notes_on_the_results": {"notes": ["The direction of the lowest principal value lies along b.", "The conductivity would be 18% higher without four-phonon scattering, and 1% lower in the relaxation-time approximation.", "Our own correction for the longest sound waves, which phono3py's mesh samples poorly, gives 12% of the conductivity.", "By the fitted force constants, the lowest optical mode at Γ is 55 cm⁻¹, moving the atoms mostly along a, with 54% of its kinetic energy on Se (21% on Se1 and 17% on Se2) and 41% on Zn (20% on Zn1 and 20% on Zn2); and the lowest mode of the waves that double the cell, at q = (0, 0, 1/2), is 42 cm⁻¹, moving the atoms mostly along a, with 57% of its kinetic energy on Se (21% on Se1 and 18% on Se2) and 37% on Zn (19% on Zn2 and 18% on Zn1).", "A separate calculation of its harmonic spectrum, by frozen waves, found no imaginary mode at its own wavevectors."]}, "run_times": {"this_property": ["Drawing of randomly displaced supercells: 2 s on 4 vCPUs (AMD EPYC).", "r²SCAN single point, 140 runs: from 9 s (36 atoms, 9 k-points) to 51 s (60 atoms, 6 k-points) on 16 vCPUs, summing to 48 min.", "r²SCAN single point, 6 runs (36 atoms): from 26 s (6 k-points) to 44 s (2×2×2 k-mesh) on 4 vCPUs (AMD EPYC), summing to 3.4 min.", "r²SCAN DFPT permittivity and Born charges with their ground state (12 atoms, 60 k-points, 5×5×5 k-mesh for the density and further k-points of its own for the field's response): 1.7 min on 16 vCPUs (Intel Xeon).", "phono3py and FourPhonon, phonon Boltzmann transport with three-phonon scattering and randomly sampled four-phonon processes, after a fit of force constants to given forces (12 atoms, 810 three-phonon q-points): 8.5 min on 16 vCPUs (AMD EPYC).", "Together these used 16 vCPU-hours."]}}